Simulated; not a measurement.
{"formula": "LiSr2Pt4Ge3", "space_group": "P-4m2", "property": "optical response and colour of a metal", "method": {"name": "r²SCAN", "program": "dft", "known_error": "In our tests on 21 metals, its reflectance near 633 nm missed the measured one by 4 percentage points in the median, but by 19 to 28 in copper, TiN and AuAl₂, and in an earlier test by 38 in VN."}, "notes": ["The spectrum is that of independent particles, without local fields or spin–orbit coupling. The free electrons' damping isn't calculated, but taken as 0.1 eV. The transitions between bands are smeared by 0.1 eV, and their lifetimes, which would smooth peaks and dips, are left out.", "A reflectance is a flat surface's at normal incidence, and the colour is that of its mirror reflection in daylight. They and ε are means over polarisations. The film is free-standing and has that mean ε, and the sunlight is AM1.5G. The sphere is far smaller than the wavelength, and a value for a range is a mean over photon energy. The dip is the lowest clear local minimum from 390 to 750 nm, and its place is only rough.", "The lowest plasmon is taken as the first energy at which ε₁ rises through zero with an ε₂ under 2, or under 5 if that zero is sharp. The strongest peak of energy loss can lie far higher. Over 8 eV ε₁ often grazes zero, so the plasmon can be many eV wide, and another zero could have counted. Its energy hasn't been tested against measurement."], "structure": {"cell": {"a": 4.322, "c": 10.372}, "sites": [["Li", "1a", 0, 0, 0], ["Sr", "2g", 0, 0.5, 0.2459], ["Pt", "1c", 0.5, 0.5, 0.5], ["Pt", "1d", 0, 0, 0.5], ["Pt", "2g", 0, 0.5, 0.8687], ["Ge", "1b", 0.5, 0.5, 0], ["Ge", "2g", 0, 0.5, 0.6275]], "relaxed_in": "r²SCAN", "starting_structure": "a calculated one from the Alexandria database"}, "values": {"unscreened_plasma_energy_of_free_electrons_eV": 4.25, "least_unscreened_plasma_energy_over_polarisations_eV": 3.46, "polarisation_of_plasmon_and_onset": "across c", "lowest_plasmon_eV": 13.21, "interband_onset_eV": null, "reflectance_percent": {"450 nm": 40, "550 nm": 48, "633 nm": 54, "650 nm": 55}, "permittivity_at_633_nm": {"ε1": -6.6, "ε2": 10}, "dip_in_reflectance": {"wavelength_nm": 420, "reflectance_percent": 37}, "interband_ε2": {"0.5 eV": 69, "0.75 eV": 37, "1 eV": 32, "1.25 eV": 19, "1.5 eV": 20, "2 eV": 9.4, "3 eV": 9.4, "5 eV": 5.3}, "plasmonic_quality_−ε1/ε2_at_633_nm": 0.63, "colour_CIELAB": {"L*": 75, "a*": 0, "b*": 10, "C*": 10}, "sunlight_absorbed_by_an_opaque_piece_percent": 41, "daylight_through_a_10_nm_film_percent": 46, "width_of_hyperbolic_range_eV": 0.0, "absorption_of_a_small_sphere_in_water_um2_per_um3": {"400 to 700 nm": 25, "700 to 1350 nm": 7.9}, "mean_interband_ε2_from_800_to_2500_nm": 32}, "ground_state": {"method": "r²SCAN", "program": "dft", "energy_above_hull_meV_per_atom": 0, "magnetic_order": "none"}, "notes_on_the_results": {"notes": ["The free electrons' plasma energy is 4.25 eV (4.6 across c and 3.5 along c). The plasmon is given for light polarised across c, where the crystal conducts best. That polarisation's ε₁ first rises through zero at 2.07 eV, but with an ε₂ of 7.8 that is too damped to count as a plasmon. The lowest zero that is sharp, or has little loss, is the plasmon at 13.21 eV. By axis, the lowest plasmons are: none under 8 eV (a zero at 2.07 eV is too damped) across c and 2.92 eV along c.", "Up to 8 eV, the mean ε₂ of the transitions between bands has a local peak of 10 at 3.1 eV. For light polarised across c, the ε₂ of the transitions between bands is already over 1 at 0.3 eV, the lowest energy that is looked at, so no onset is given. A clear window, in which it stays under 1 just above the plasmon, is looked for only where the plasmon lies under 5 eV.", "At 633 nm, by axis, ε is −1.5 + 8.7i across c and −17 + 14i along c. Depending on the polarisation, it reflects 44% across c and 76% along c, a contrast of 32 points.", "Between 0.5 and 5 eV, a small sphere of it in water absorbs with its most prominent peak at 2.72 eV, where its cross-section for each volume is 36 μm² per μm³ and ε is −3.2 + 4.0i for the polarisation that absorbs most. By 5 eV that cross-section has risen further, to 60. The sphere's plasmon needs ε₁ near −3.5 and a small ε₂.", "From 6.08 eV to 7.43 eV, ε₁ is negative for one polarisation and positive for another, and that is the widest of several such stretches. But to count as hyperbolic it has to be larger in size than ε₂ in both, and no such range is 0.05 eV wide. Within that stretch it comes nearest at 6.91 eV, where ε is 0.59 + 5.1i across c and −0.55 + 4.7i along c."]}, "run_times": {"this_property": ["r²SCAN single point with independent-particle optics (10 atoms, 294 k-points, 147-point k-mesh for the optics, 159 bands, k·p interpolation between the k-points): 1.8 min on 4 vCPUs (Intel Xeon)."]}}